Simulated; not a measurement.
{"formula": "Y2AuSi2", "space_group": "P4/mbm", "property": "optical response and colour of a metal", "method": {"name": "r²SCAN", "program": "dft", "known_error": "In our tests on 21 metals, its reflectance near 633 nm missed the measured one by 4 percentage points in the median, but by 19 to 28 in copper, TiN and AuAl₂, and in an earlier test by 38 in VN."}, "notes": ["The spectrum is that of independent particles, without local fields or spin–orbit coupling. The free electrons' damping isn't calculated, but taken as 0.1 eV. The transitions between bands are smeared by 0.1 eV, and their lifetimes, which would smooth peaks and dips, are left out.", "A reflectance is a flat surface's at normal incidence, and the colour is that of its mirror reflection in daylight. They and ε are means over polarisations. The film is free-standing and has that mean ε, and the sunlight is AM1.5G. The sphere is far smaller than the wavelength, and a value for a range is a mean over photon energy. The dip is the lowest clear local minimum from 390 to 750 nm, and its place is only rough.", "r²SCAN puts the filled d bands of Au too high, so any transitions from them begin too low, in a true metal by some tenths of an eV.", "The lowest plasmon is taken as the first energy at which ε₁ rises through zero with an ε₂ under 2, or under 5 if that zero is sharp. The strongest peak of energy loss can lie far higher. Over 8 eV ε₁ often grazes zero, so the plasmon can be many eV wide, and another zero could have counted. Its energy hasn't been tested against measurement."], "structure": {"cell": {"a": 6.858, "c": 4.319}, "sites": [["Y", "4g", 0.1752, 0.6752, 0], ["Au", "2b", 0, 0, 0.5], ["Si", "4h", 0.3767, 0.8767, 0.5]], "relaxed_in": "r²SCAN", "starting_structure": "a calculated one from the Alexandria database"}, "values": {"unscreened_plasma_energy_of_free_electrons_eV": 3.49, "least_unscreened_plasma_energy_over_polarisations_eV": 3.25, "polarisation_of_plasmon_and_onset": "none, as they are those of the mean ε", "lowest_plasmon_eV": 14.91, "interband_onset_eV": null, "reflectance_percent": {"450 nm": 47, "550 nm": 50, "633 nm": 45, "650 nm": 45}, "permittivity_at_633_nm": {"ε1": 7.7, "ε2": 17}, "dip_in_reflectance": {"wavelength_nm": 650, "reflectance_percent": 45}, "interband_ε2": {"0.5 eV": 19, "0.75 eV": 22, "1 eV": 21, "1.25 eV": 24, "1.5 eV": 18, "2 eV": 17, "3 eV": 14, "5 eV": 7.6}, "colour_CIELAB": {"L*": 75, "a*": -4, "b*": 1, "C*": 4}, "sunlight_absorbed_by_an_opaque_piece_percent": 50, "daylight_through_a_10_nm_film_percent": 23, "width_of_hyperbolic_range_eV": 0.0, "absorption_of_a_small_sphere_in_water_um2_per_um3": {"400 to 700 nm": 13, "700 to 1350 nm": 5.8}, "mean_interband_ε2_from_800_to_2500_nm": 21}, "ground_state": {"method": "r²SCAN", "program": "dft", "energy_above_hull_meV_per_atom": 67, "magnetic_order": "none"}, "notes_on_the_results": {"notes": ["The free electrons' plasma energy is 3.49 eV (3.6 across c and 3.3 along c). The mean ε₁ first rises through zero at 0.67 eV, but with an ε₂ of 24 that is too damped to count as a plasmon. The lowest zero that is sharp, or has little loss, is the plasmon at 14.91 eV.", "Up to 8 eV, the mean ε₂ of the transitions between bands has local peaks of 24 at 1.2 eV and 20 at 2.2 eV. It is already over 1 at 0.3 eV, the lowest energy that is looked at, so no onset is given. A clear window, in which it stays under 1 just above the plasmon, is looked for only where the plasmon lies under 5 eV.", "At 633 nm, depending on the polarisation, it reflects 47% across c and 43% along c, a contrast of 3 points by the unrounded values.", "The absorption of a small sphere of it in water has no strong, clear peak between 0.5 and 5 eV, but rises to 61 μm² per μm³ by 5 eV. The sphere's plasmon needs ε₁ near −3.5 and a small ε₂.", "From 3.40 eV to 5.86 eV, ε₁ is negative for one polarisation and positive for another, and that is the widest of several such stretches. But to count as hyperbolic it has to be larger in size than ε₂ in both, and no such range is 0.05 eV wide. Within that stretch it comes nearest at 4.33 eV, where ε is −3.0 + 9.8i across c and 2.3 + 7.2i along c.", "The remaining notes are on the crystal's structure and ground state.", "Another structure of this formula, one from Alexandria in space group C2/m, lies 24 meV per atom below the crystal."]}, "run_times": {"this_property": ["r²SCAN single point with independent-particle optics (10 atoms, 300 k-points, 150-point k-mesh for the optics, 129 bands, k·p interpolation between the k-points): 54 s on 4 vCPUs (AMD EPYC)."]}}